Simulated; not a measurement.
{"formula": "Hf2Ni3AuAl2", "space_group": "P3m1", "property": "Mössbauer parameters", "of": {"nucleus": "197Au"}, "method": {"name": "r²SCAN", "program": "dft", "known_error": "Those of linear gold(I) were 11 to 38% too small, and those of square-planar gold(III) up to 1.9 mm/s off, most of all where the measured one is near zero."}, "notes": ["Spin–orbit coupling is left out, which can move the gradients at and beside Hf and Au. In our tests it moved some heavy elements' by next to nothing, and Bi's in Bi₂Se₃ by over half.", "The line was fitted to shifts from −1.47 to +2.45 mm/s, so one outside that range may be further off."], "values": {"sites": {"Au": {"isomer_shift_mm_per_s": null, "quadrupole_splitting_mm_per_s": -1.39, "Vzz_1e21_V_per_m2": -13.1, "asymmetry": 0, "Vzz_axis": "along c (along its bonds to Hf and Ni)"}}}, "structure": {"cell": {"a": 4.138, "c": 8.184}, "sites": [["Hf", "1a", 0, 0, 0], ["Hf", "1b", "1/3", "2/3", 0.4704], ["Ni", "1a", 0, 0, 0.3156], ["Ni", "1a", 0, 0, 0.6413], ["Ni", "1b", "1/3", "2/3", 0.1527], ["Au", "1b", "1/3", "2/3", 0.8206], ["Al", "1c", "2/3", "1/3", 0.2391], ["Al", "1c", "2/3", "1/3", 0.6974]], "relaxed_in": "r²SCAN", "starting_structure": "a calculated one from the Open Quantum Materials Database"}, "ground_state": {"method": "r²SCAN", "program": "dft", "energy_above_hull_meV_per_atom": 2, "magnetic_order": "none"}, "notes_on_the_results": {"notes": ["The parameters are for atoms at rest. Velocities are for the γ ray of 77.3 keV. The splitting has the sign of eQVzz, for the ground level's tabulated quadrupole moment Q of +547 mb (Stone, IAEA, INDC(NDS)-0833, 2021).", "At Au the isomer shift comes out as +5.23 mm/s.", "By Löwdin's projections in the DFT code, Au's d orbitals hold 9.47 electrons, and dxy + dx²−y² − (dxz + dyz)/2 − dz² is +0.01, with z along the axis of Vzz. These counts move charge from anions to cations, so they compare only between sites with like neighbours, and to about 0.03 electron. A positive imbalance makes Vzz more positive, but uneven p orbitals, which aren't counted, often outweigh it.", "The isomer shift is against a source in Pt, from the density at the nucleus by a straight line that is fitted to the measured shifts of 12 sites. It misses those by nearly a fifth of their range, so the shift isn't given as a value."]}, "run_times": {"this_property": ["r²SCAN single point with electric field gradients (8 atoms, 4,000 k-points): 2.1 min on 4 vCPUs (Intel Xeon).", "r²SCAN single point with electric field gradients on a coarser k-mesh as a check (8 atoms, 1,800 k-points): 98 s on 4 vCPUs (Intel Xeon).", "r²SCAN single point (8 atoms, 882 k-points): 52 s on 4 vCPUs (AMD EPYC).", "Together these used 19 vCPU-minutes."]}}